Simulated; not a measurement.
{"formula": "Rb3SmSc2Te6", "space_group": "C2/m", "property": "band gap", "method": {"name": "HSE06, without phonons or spin–orbit coupling", "program": "our DFT code", "known_error": "In our tests on six semiconductors with 4f electrons in the core, HSE06's gap was narrower than the measured one, mostly an edge of absorption, by 0.35 eV on average and by up to 0.6."}, "notes": ["Spin–orbit coupling, which is left out, may narrow this gap.", "In our tests on 257 tellurides, it took 0.2 eV off the gap in the median, and up to 0.6.", "Real 4f levels can lie within the gap, and absorb light below it.", "The gap with spin–orbit coupling isn't calculated, since our PAW files with 4f electrons in the core are only scalar-relativistic.", "Coordinates of k are in the reciprocal axes of the conventional cell.", "The remaining notes are on the crystal's structure and ground state.", "Sm is calculated as trivalent, with its 4f electrons held in the core, so their moment and levels are left out. Its PAW file is pslibrary's, regenerated with an added f projector that was set by agreement with VASP.", "Sm's empty 4f level may really lie below the conduction band, and narrow the gap."], "values": {"band_gap_eV": 1.7, "gap_type": "indirect", "valence_top_at": "Γ", "conduction_bottom_at": "zone-boundary point k = (0, 1, 0)", "least_direct_gap_eV": 2.43, "least_direct_gap_at": "Γ", "band_gap_with_spin_orbit_eV": null}, "structure": {"cell": {"a": 7.603, "b": 13.167, "c": 8.786, "beta": 106.8}, "sites": [["Rb", "2a", 0, 0, 0], ["Rb", "4g", 0, 0.3389, 0], ["Sm", "2d", 0, 0.5, 0.5], ["Sc", "4h", 0, 0.1674, 0.5], ["Te", "4i", 0.2157, 0, 0.6943], ["Te", "8j", 0.2402, 0.3255, 0.6967]], "relaxed_in": "r²SCAN+rVV10", "starting_structure": "a calculated one from the Alexandria database"}, "ground_state": {"method": "r²SCAN+rVV10", "program": "our DFT code", "energy_above_hull_meV_per_atom": 9, "band_gap_eV": 1.25, "magnetic_order_without_4f_moments": "none"}, "run_times": {"this_property": ["Our DFT code, HSE06 single point with band energies (12 atoms, 36 k-points, bands at 4 k-points): 2.2 min on 32 vCPUs (Intel Xeon)."]}}